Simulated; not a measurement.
{"formula": "C10H22I2N10NiS2", "space_group": "P-1", "property": "Bader charges", "method": {"name": "r²SCAN+rVV10, with Bader's analysis of the density", "program": "our DFT code", "known_error": "In our tests on over 100 crystals, our DFT code's and VASP's mean charges of an element differed by 0.01 e in the median, and by about 0.3 e at most, in perchlorates, where our DFT code's match a calculation with all the electrons."}, "notes": ["Sites are numbered by element in the order of the structure's list, and are given only where an element's atoms differ by 0.05 e or more.", "A Bader charge is not an oxidation state: in a salt it's usually smaller, and in an alloy it also counts how the atoms share the space.", "Our own script averages the atoms' charges, and gives any maximum of the density on a bond between two like atoms of a non-metal or metalloid to those atoms.", "The values leave out spin–orbit coupling.", "The remaining notes are on the crystal's structure and ground state.", "Without a U, the gap in r²SCAN+rVV10 of a compound with moments on an open d shell can be several times too narrow.", "r²SCAN+rVV10 can choose the wrong magnetic order, or give one to a crystal that really has none."], "caution": "The crystal's structure or ground state is in some doubt; see the notes after the results.", "values": {"mean_charges_e": {"Ni": 1.24, "C": 0.37, "N": -0.92, "H": 0.25, "S": 0.12, "I": -0.73}, "charges_of_unlike_sites_e": {"C1": 0.47, "C2": -0.16, "C3": 0.0, "C4": 0.41, "C5": 1.13, "N1": -0.77, "N2": -1.32, "N3": -0.87, "N4": -0.72, "N5": -0.92, "H1": 0.43, "H2": 0.06, "H3": 0.1, "H4": 0.49, "H5": 0.08, "H6": 0.41, "H7": 0.07, "H8": 0.13, "H9": 0.08, "H10": 0.42, "H11": 0.46}, "mean_basin_volumes_Å3": {"Ni": 9.1, "C": 10.1, "N": 12.5, "H": 5.3, "S": 24.4, "I": 56.1}}, "structure": {"cell": {"a": 7.746, "b": 8.779, "c": 8.465, "alpha": 104.08, "beta": 91.18, "gamma": 111.09}, "sites": [["Ni", "1a", 0, 0, 0], ["C", "2i", 0.1452, 0.1672, 0.3737], ["C", "2i", 0.2484, 0.5664, 0.703], ["C", "2i", 0.2311, 0.1399, 0.5054], ["C", "2i", 0.2403, 0.9824, 0.4454], ["C", "2i", 0.2728, 0.8919, 0.8518], ["N", "2i", 0.1044, 0.0354, 0.2413], ["N", "2i", 0.1208, 0.8284, 0.9136], ["N", "2i", 0.1634, 0.9249, 0.2881], ["N", "2i", 0.2634, 0.1632, 0.963], ["N", "2i", 0.3479, 0.0607, 0.8678], ["H", "2i", 0.0656, 0.7, 0.8898], ["H", "2i", 0.1141, 0.5416, 0.6379], ["H", "2i", 0.1135, 0.2754, 0.3659], ["H", "2i", 0.1563, 0.8155, 0.2069], ["H", "2i", 0.2318, 0.5321, 0.819], ["H", "2i", 0.2605, 0.2514, 0.9051], ["H", "2i", 0.2853, 0.2245, 0.6259], ["H", "2i", 0.2958, 0.9078, 0.4997], ["H", "2i", 0.3209, 0.496, 0.6263], ["H", "2i", 0.3454, 0.2297, 0.0724], ["H", "2i", 0.4747, 0.1211, 0.8338], ["S", "2i", 0.4012, 0.7843, 0.7363], ["I", "2i", 0.2949, 0.5727, 0.189]], "relaxed_in": "r²SCAN+rVV10", "starting_structure": "a measured one from the Crystallography Open Database"}, "ground_state": {"method": "r²SCAN+rVV10", "program": "our DFT code", "energy_above_hull_meV_per_atom": 206, "magnetic_order": "ferromagnetic", "kind_of_order_is_decided_in_this_method": false}, "notes_on_the_results": {"notes": ["The remaining notes are on the crystal's structure and ground state.", "Its volume ends 6% smaller than in the measured structure from which it began. The calculation leaves out thermal and zero-point expansion.", "The magnetic order is undecided, since the lowest states are too close to rank with confidence. The spins lie 7.7 Å or more apart and hardly couple, so they would be paramagnetic at all but the lowest temperatures."]}, "run_times": {"this_property": ["Our DFT code, r²SCAN+rVV10 single point with Bader charges (47 atoms, 96 k-points, spin-polarised): 1.7 min on 16 vCPUs (AMD EPYC)."]}}